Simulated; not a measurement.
{"formula": "La2Ni3RuSn4", "space_group": "P-4m2", "property": "Bader charges", "method": {"name": "r²SCAN, with Bader's analysis of the density", "program": "our DFT code", "known_error": "In our tests on over 100 crystals, our DFT code's and VASP's mean charges of an element differed by 0.01 e in the median, and by about 0.3 e at most, in perchlorates, where our DFT code's match a calculation with all the electrons."}, "notes": ["Sites are numbered by element in the order of the structure's list, and are given only where an element's atoms differ by 0.05 e or more.", "A Bader charge is not an oxidation state: in a salt it's usually smaller, and in an alloy it also counts how the atoms share the space.", "Our own script averages the atoms' charges, and gives any maximum of the density on a bond between two like atoms of a non-metal or metalloid to those atoms.", "Electrons between the atoms, as in an electride, count as an atom's unless the density has a maximum there.", "The values leave out spin–orbit coupling."], "values": {"mean_charges_e": {"La": 1.54, "Ni": -0.6, "Ru": -0.79, "Sn": -0.12}, "charges_of_unlike_sites_e": {"Ni1": -0.4, "Ni2": -0.71, "Sn1": -0.09, "Sn2": -0.08, "Sn3": -0.15}, "mean_basin_volumes_Å3": {"La": 22.3, "Ni": 16.8, "Ru": 21.6, "Sn": 22.4}}, "structure": {"cell": {"a": 4.434, "c": 10.49}, "sites": [["La", "2g", 0, 0.5, 0.2477], ["Ni", "1a", 0, 0, 0], ["Ni", "2g", 0, 0.5, 0.6261], ["Ru", "1b", 0.5, 0.5, 0], ["Sn", "1c", 0.5, 0.5, 0.5], ["Sn", "1d", 0, 0, 0.5], ["Sn", "2g", 0, 0.5, 0.8681]], "relaxed_in": "r²SCAN", "starting_structure": "a calculated one from the Alexandria database"}, "ground_state": {"method": "r²SCAN", "program": "our DFT code", "energy_above_hull_meV_per_atom": 36, "magnetic_order": "none"}, "run_times": {"this_property": ["Our DFT code, r²SCAN single point with Bader charges (10 atoms, 432 k-points): 61 s on 4 vCPUs (AMD EPYC)."]}}